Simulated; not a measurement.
{"formula": "RbCa(CO3)F", "space_group": "P-62m", "property": "relaxed structure and formation energy", "method": {"name": "r²SCAN", "program": "dft", "known_error": "On oxides and halides in our tests, it missed measured formation enthalpies by 0.07 eV per atom and volumes by 1% on average. Its competing phases and elements may have used any of our builds. Put on one zero, their energies agreed within 0.13 meV per atom in nine of ten, but about one magnetic run in fifty ended in another state."}, "notes": ["A learned potential took the relaxation's first steps, and DFT finished it. No distortion of lower symmetry was looked for, except any that an order of spins or orbitals brings, so the crystal may be unstable against one.", "The hull is built from a list of measured and predicted phases of these elements, in the same method. Most of those were relaxed by a learned potential and then loosely by DFT, which in a few left the potential's cell as it was.", "A label such as C1 counts that element's sites, in the structure's order.", "The formation energy is relative to bcc Rb, fcc Ca, graphite, O₂ molecules and F₂ molecules.", "Our list of phases has no other structure of this formula, so none was compared.", "The gap in r²SCAN is typically 20 to 30% too narrow, by our tests."], "values": {"formation_energy_eV_per_atom": -2.62, "energy_above_hull_meV_per_atom": 0, "cohesive_energy_eV_per_atom": 5.46, "band_gap_eV": 5.01, "gap_is_direct": true, "least_direct_gap_eV": 5.01, "density_g_per_cm3": 3.16, "volume_Å3_per_atom": 15.35, "magnetic_order": "none", "dimensions_of_bonding": 3, "is_polar": false, "nearest_neighbours_Å": {"C–O": 1.28, "Ca–F": 2.22, "Rb–O": 3.01}, "neighbours": {"Rb": "8 O (4 at 3.01 and 4 at 3.14 Å) and 3 F (1 at 3.07 and 2 at 3.16 Å)", "Ca": "2 F at 2.22 Å and 5 O (1 at 2.27, 2 at 2.45 and 2 at 2.48 Å) [distorted CaF₂O₅ pentagonal bipyramid]", "C1 and C2": "3 O at 1.28 to 1.29 Å", "O1": "1 C at 1.28 Å, 1 Ca at 2.27 Å and 4 Rb at 3.14 Å", "O2": "1 C at 1.29 Å, 2 Ca at 2.45 and 2.48 Å and 2 Rb at 3.01 Å", "F": "2 Ca at 2.22 Å (178° apart) and 3 Rb (1 at 3.07 and 2 at 3.16 Å)"}, "shortest_distances_of_other_pairs_Å": {"Rb–C": 3.4, "Rb–Ca": 3.76}, "lowest_mixture_of_other_formulas": [{"formula": "Rb2Ca(CO3)2", "space_group": "R-3m", "share_of_atoms": 0.786, "formation_energy_eV_per_atom": -2.157, "structure_is_from": "OQMD"}, {"formula": "CaF2", "space_group": "Fm-3m", "share_of_atoms": 0.214, "formation_energy_eV_per_atom": -4.245, "structure_is_from": "the Materials Project"}], "energy_above_that_mixture_meV_per_atom": -15}, "measured": ["Measured at an unlisted temperature: a = 9.198 Å and c = 4.446 Å (Zou et al., Journal of the American Chemical Society, 2011; COD 4107200). The relaxed volume is 1.1% smaller. In the measured cell, the relaxed fractional coordinates put every atom within 0.03 Å of its measured place.", "Measured: volume 15.51 Å³/atom (293 K, diffraction)."], "structure": {"cell": {"a": 9.163, "c": 4.433}, "sites": [["Rb", "3f", 0.2812, 0, 0], ["Ca", "3g", 0.6125, 0, 0.5], ["C", "1b", 0, 0, 0.5], ["C", "2d", "1/3", "2/3", 0.5], ["O", "3g", 0.8599, 0, 0.5], ["O", "6k", 0.2054, 0.516, 0.5], ["F", "3f", 0.6157, 0, 0]], "relaxed_in": "r²SCAN", "before_relaxation": {"source": "a measured one from the Crystallography Open Database", "space_group": "P-62m", "cell": {"a": 9.198, "c": 4.446}, "sites": [["Rb", "3f", 0.2827, 0, 0], ["Ca", "3g", 0.6143, 0, 0.5], ["C", "1b", 0, 0, 0.5], ["C", "2d", "1/3", "2/3", 0.5], ["O", "3g", 0.8613, 0, 0.5], ["O", "6k", 0.2044, 0.5158, 0.5], ["F", "3f", 0.618, 0, 0]]}}, "notes_on_the_results": {"notes": ["Through its 5 O and 2 F, Ca shares edges with 2 C, and corners with 6 Ca and 1 C. Through its 3 O, C1 shares corners with 3 Ca. Through its 3 O, C2 shares edges with 3 Ca. That count leaves out Rb.", "The relaxed crystal is itself among the listed phases, one from the Materials Project, and the Materials Project or the COD lists a sample in its space group.", "No moments survive from a start with parallel spins.", "The band gap is direct, at Γ."]}, "run_times": {"relaxation_and_ground_state": ["r²SCAN single point, 2 runs (21 atoms): 22 s (45 k-points, spin-polarised) and 23 s (144 k-points) on 4 vCPUs (AMD EPYC).", "r²SCAN relaxation (21 atoms, 45 k-points, 4 steps): 17 s on 4 vCPUs (AMD EPYC).", "r²SCAN single point with band energies (21 atoms, 45 k-points, bands at 50 k-points): 13 s on 16 vCPUs (AMD EPYC).", "r²SCAN single point with band energies (21 atoms, 45 k-points, bands at 3 k-points): 17 s on 4 vCPUs (AMD EPYC).", "Together these used 8.7 vCPU-minutes."]}}